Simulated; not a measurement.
{"formula": "W2As3", "space_group": "P2_1/m", "property": "orbital make-up of the electronic states", "method": {"name": "r²SCAN, with Löwdin's projections of the states", "program": "our DFT code", "known_error": "In our tests on 61 crystals, our DFT code and VASP agreed within 0.05 eV on a centre and 1 point on a share nine times in ten, but another choice of orbitals often changes a share by 10 to 60% of itself, and typically moves a centre by 0.1 eV, or by 0.3 for an early metal's d and 0.7 for a metal's p."}, "notes": ["Our DFT code projects the states on free atoms' orbitals, made orthogonal by Löwdin's method, and our own script averages over energy, so counts and shares are approximate.", "A shell's centre is the mean energy of the middle 80% of its filled states, over all its element's atoms, and its marks are the means around their 10% and 90% points. Its count includes its share of the bonds, so a formally empty shell has one too.", "Energies are from the Fermi level, and states are counted down to −17 eV. A shell may have gaps between its marks, so its centre is a mean and needn't be a level. Weight in a distant band can pull a mark far out, and the centre too.", "Densities of states are of both spins, and are converged to about 5%, except beside narrow peaks and in dips. Those at the Fermi level are averaged over about 0.1 eV, so beside a steep edge they take in its tail.", "The rest of the states lies in shells that aren't named, such as most elements' outer s, or in no orbital, as between the atoms. Most metals' empty p shells aren't projected on, so their neighbours' counts and shares take in part of that weight.", "These states are calculated without spin–orbit coupling, which would split W 5d."], "values": {"filled_shells": {"W 5d": {"electrons_per_atom": 5.1, "centre_eV": -2.88, "lower_mark_eV": -7.4, "upper_mark_eV": -0.7}, "As 4s": {"electrons_per_atom": 1.6, "centre_eV": -11.16, "lower_mark_eV": -12.9, "upper_mark_eV": -5.5}, "As 4p": {"electrons_per_atom": 3.4, "centre_eV": -3.64, "lower_mark_eV": -6.7, "upper_mark_eV": -1.2}}, "states_at_the_fermi_level_per_eV_per_atom": 0.35, "mean_states_per_eV_per_atom_in_ranges_from_the_fermi_level": {"−1.5 to 0 eV": 0.58, "−0.3 to 0 eV": 0.35, "0 to 0.3 eV": 0.4, "0 to 1.5 eV": 0.33}, "shares_at_the_fermi_level_percent": {"W 5d": 68, "As 4p": 27, "As 4s": 2, "the rest": 3}, "states_at_the_fermi_level_per_eV_per_atom_of_its_element": {"W 5d": 0.6, "As 4s": 0.013, "As 4p": 0.16}}, "structure": {"cell": {"a": 6.306, "b": 3.309, "c": 9.047, "beta": 106.72}, "sites": [["W", "2e", 0.0422, 0.25, 0.1393], ["W", "2e", 0.3116, 0.25, 0.4909], ["As", "2e", 0.273, 0.25, 0.9498], ["As", "2e", 0.6504, 0.25, 0.7196], ["As", "2e", 0.8774, 0.25, 0.37]], "relaxed_in": "r²SCAN", "starting_structure": "a calculated one from the Alexandria database"}, "ground_state": {"method": "r²SCAN", "program": "our DFT code", "energy_above_hull_meV_per_atom": 63, "magnetic_order": "none"}, "notes_on_the_results": {"notes": ["Within 1.5 eV of the Fermi level the density of states, per eV and atom and averaged over about 0.1 eV, is highest (0.95) at the lower end of that range. Within 1.5 eV of the Fermi level it is lowest (0.23) at +1.00 eV.", "The remaining notes are on the crystal's structure and ground state.", "The crystal lies 63 meV per atom above another structure of this formula, one from the Materials Project in space group C2/m."]}, "run_times": {"this_property": ["Our DFT code, r²SCAN single point with density of states (10 atoms, 264 k-points, 1,760-point k-mesh for the density of states): 65 s on 16 vCPUs (Intel Xeon)."]}}